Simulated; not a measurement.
{"formula": "MgS", "space_group": "P6_3mc", "property": "band gap under pressure", "method": {"name": "r²SCAN, from cells of slightly less and more volume with the shape and atoms relaxed, at 0 K", "program": "dft", "known_error": "In our tests of r²SCAN on nine mostly stiff crystals without moments, the gap's dE/d ln V was on average 1.0 eV from the measured one and its dE/dP 7 meV per GPa, though a soft crystal's error per GPa can be many times that."}, "notes": ["The remaining notes are on the crystal's structure and ground state.", "The gap in r²SCAN is typically 20 to 30% too narrow, by our tests."], "values": {"gap_slope_with_pressure_meV_per_GPa": 84.2, "gap_slope_with_log_volume_eV": -5.03, "least_direct_gap_slope_with_log_volume_eV": -5.03, "hydrostatic_bulk_modulus_GPa": 59.7}, "measured": ["Measured on MgS (Fm-3m): bulk modulus 78.9 GPa.", "Measured on MgS (Fm-3m): bulk modulus 78.9 GPa (powder, high-pressure equation of state)."], "structure": {"cell": {"a": 4.029, "c": 6.455}, "sites": [["Mg", "2b", "1/3", "2/3", 0], ["S", "2b", "1/3", "2/3", 0.3806]], "relaxed_in": "r²SCAN", "starting_structure": "a calculated one from the Open Quantum Materials Database"}, "ground_state": {"method": "r²SCAN", "program": "dft", "energy_above_hull_meV_per_atom": 23, "band_gap_eV": 4.15, "magnetic_order": "none"}, "notes_on_the_results": {"notes": ["With 2% less and more volume (steps of 0.02 in ln V), and the shape and atoms relaxed, the pressure changes by +1.24 and −1.15 GPa, which is a bulk modulus of 59.7 GPa. Each 1% of volume changes a by 0.31% and c by 0.37%.", "The r²SCAN gap changes by +101 meV when squeezed and by −100 meV when stretched, so dE/d ln V is −5.03 eV and dE/dP is 84.2 meV per GPa.", "The gap stays direct, so the least direct gap has nearly the same slope.", "The remaining notes are on the crystal's structure and ground state.", "The crystal lies 23 meV per atom above another structure of this formula, a measured one (COD 9008672) in space group Fm-3m."]}, "run_times": {"this_property": ["r²SCAN relaxation in a fixed cell, 7 runs (4 atoms, 486 k-points): from 7 s (1 step) to 13 s (3 steps) on 4 vCPUs (Intel Xeon), summing to 64 s.", "r²SCAN single point with band energies, 3 runs (4 atoms, 144 k-points, bands at 48 k-points): 6 to 7 s each on 4 vCPUs (Intel Xeon), summing to 20 s.", "Together these used 5.6 vCPU-minutes."]}}